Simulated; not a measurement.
{"formula": "C2H6AlCl3Se", "space_group": "Pbcm", "property": "relaxed structure and formation energy", "method": {"name": "r²SCAN+rVV10", "program": "dft", "known_error": "On molecular and organic crystals with hydrogen in our tests, none with a Hubbard U, it put 14 formation energies 0.1 eV per atom below their measured enthalpies, and made volumes 5% too small, on average. Its competing phases and elements may have used any of our builds. Put on one zero, their energies agreed within 0.13 meV per atom in nine of ten, but about one magnetic run in fifty ended in another state."}, "notes": ["A learned potential took the relaxation's first steps, and DFT finished it. No distortion of lower symmetry was looked for, except any that an order of spins or orbitals brings, so the crystal may be unstable against one.", "The hull is built from a list of measured and predicted phases of these elements, in the same method. Most of those were relaxed by a learned potential and then loosely by DFT, which in a few left the potential's cell as it was.", "The formation energy leaves out zero-point energy, which matters with so much hydrogen.", "The cohesive energy is relative to free atoms, and not to free molecules.", "The groups are judged by their atoms' distances, and leave out bonds to metals.", "A label such as H1 counts that element's sites, in the structure's order.", "Our list of phases has no other structure of this formula, so none was compared.", "In a crystal of molecules, the gap in r²SCAN+rVV10 was typically 35 to 45% narrower than by G₀W₀ in our tests."], "values": {"formation_energy_eV_per_atom": -0.683, "energy_above_hull_meV_per_atom": 36, "cohesive_energy_eV_per_atom": 3.75, "band_gap_eV": 5.15, "gap_is_direct": false, "least_direct_gap_eV": 5.26, "density_g_per_cm3": 2.04, "volume_Å3_per_atom": 15.21, "magnetic_order": "none", "covalent_groups_of_non_metals_per_formula_unit": {"C2H6Se": 1}, "dimensions_of_bonding": 0, "is_polar": false, "nearest_neighbours_Å": {"C–H": 1.09, "C–Se": 1.95, "Al–Cl": 2.13}, "neighbours": {"Al": "3 Cl at 2.13 Å and 1 Se at 2.49 Å [AlCl₃Se tetrahedron, angles 106 to 115°]", "C": "3 H at 1.09 Å and 1 Se at 1.95 Å", "H1, H2 and H3": "1 C at 1.09 Å", "Se": "2 C at 1.95 Å (96° apart) and 1 Al at 2.49 Å", "Cl1 and Cl2": "1 Al at 2.13 Å"}, "lowest_mixture_of_other_formulas": [{"formula": "CH4", "space_group": "I-43m", "share_of_atoms": 0.577, "formation_energy_eV_per_atom": -0.258, "structure_is_from": "the Materials Project"}, {"formula": "AlCl3", "space_group": "C2/m", "share_of_atoms": 0.308, "formation_energy_eV_per_atom": -1.856, "structure_is_from": "the Materials Project"}, {"formula": "Se", "share_of_atoms": 0.077}, {"formula": "C", "share_of_atoms": 0.038}], "energy_above_that_mixture_meV_per_atom": 36}, "measured": ["Measured at 100 K: a = 6.205 Å, b = 12.603 Å and c = 10.479 Å (George et al., Dalton transactions, 2014; COD 7029106). The relaxed volume is 3.5% smaller. In the measured cell, the relaxed fractional coordinates put every atom but H within 0.07 Å of its measured place, and every H within 0.15 Å. A measured place of H is often rough, above all where it was found with X-rays, which hardly see H and put it too near the atom that it is bonded to.", "Measured: volume 15.76 Å³/atom (100 K, diffraction)."], "structure": {"cell": {"a": 6.143, "b": 12.519, "c": 10.283}, "sites": [["Al", "4d", 0.0504, 0.0583, 0.25], ["C", "8e", 0.3452, 0.6435, 0.6094], ["H", "8e", 0.2556, 0.6388, 0.5185], ["H", "8e", 0.4276, 0.7199, 0.6199], ["H", "8e", 0.458, 0.5771, 0.6187], ["Se", "4d", 0.1323, 0.8632, 0.25], ["Cl", "4d", 0.2957, 0.5719, 0.25], ["Cl", "8e", 0.1846, 0.1208, 0.0753]], "relaxed_in": "r²SCAN+rVV10", "before_relaxation": {"source": "a measured one from the Crystallography Open Database", "space_group": "Pbcm", "cell": {"a": 6.205, "b": 12.603, "c": 10.479}, "sites": [["Al", "4d", 0.0554, 0.0616, 0.25], ["C", "8e", 0.3439, 0.6412, 0.6113], ["H", "8e", 0.2689, 0.6347, 0.5294], ["H", "8e", 0.4179, 0.7098, 0.6153], ["H", "8e", 0.4496, 0.5838, 0.6195], ["Se", "4d", 0.1354, 0.8683, 0.25], ["Cl", "4d", 0.2857, 0.5724, 0.25], ["Cl", "8e", 0.1876, 0.1234, 0.0797]]}}, "notes_on_the_results": {"notes": ["The strongest bonds, judged by their lengths, form separate AlC₂H₆SeCl₃ groups, and the shortest contact between those is H–H at 2.50 Å. Between atoms other than H it is C–Cl at 3.47 Å.", "The formation energy is relative to fcc Al, graphite, H₂ molecules, trigonal Se and Cl₂ molecules.", "The relaxed crystal is itself among the listed phases, one from the Materials Project, and the Materials Project or the COD lists a sample in its space group.", "No moments survive from a start with parallel spins.", "The band gap is indirect, from the zone-boundary point k = (0.5, 0, 0) to a point near k = (0, 0, 0.39). The least direct gap lies at a point near k = (0, 0, 0.37). Here k is in the reciprocal axes of the conventional cell."]}, "run_times": {"relaxation_and_ground_state": ["The learned potential PET-MAD, first guess at the structure, which DFT may not use (52 atoms): 25 s on 4 vCPUs (AMD EPYC).", "r²SCAN+rVV10 single point (52 atoms, 12 k-points, spin-polarised): 9 s on 16 vCPUs (AMD EPYC).", "r²SCAN+rVV10 relaxation, 2 runs (52 atoms): 16 s (48 k-points, 2 steps) and 32 s (12 k-points, 9 steps) on 16 vCPUs.", "r²SCAN+rVV10 single point with band energies, 3 runs (52 atoms, 12 k-points): from 8 s (bands at 12 k-points) to 26 s (bands at 41 k-points) on 16 vCPUs, summing to 45 s.", "Together these used 29 vCPU-minutes."]}}